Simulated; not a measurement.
{"material": "amorphous Al₀.₆Sc₀.₄O₁.₂₉N₀.₁₄ on monolayer WS₂", "family": "amorphous insulators on monolayer channels", "design": {"channel": "WS2", "host": "Al", "guest": "Sc", "share": 0.4, "nitrogen": 0.1}, "what": "one cell of amorphous Al₀.₆Sc₀.₄O₁.₂₉N₀.₁₄", "formula": "Al29Sc20N7O63", "method": "Quenched from the melt with the learned potential PET-MAD, which also gave the vibrations, and relaxed with its cell in r²SCAN (our DFT code). The gap with vibrations is from one snapshot, so its difference from the gap at rest is noisy. A gap is at Γ. It passes over one filled level for every 20 anions, and up to as many empty ones that are spread over fewer than ten atoms. Our DFT code is version 0.2.0, and VASP is version 6.6.1, in our patched build r10. PET-MAD gives forces in two ways, as the gradient of its energy and by a quicker direct prediction, which needn't agree with it. This cell was quenched with the gradient, and the glasses in the method's own check against measurements with the direct forces. The optical permittivity is from r²SCAN in VASP.", "check_against_measurements": {"summary": "This method failed its check, against 20 barriers for holes by photoemission on MoS₂ and WS₂ of one or more layers. A change of insulator was 1.31 eV off (root mean square), where 0.5 was allowed and predicting no change gives 1.28. The values were 1.0 eV off, and the worst, one each of TiO₂ and ZnO, 2.5 eV. Three changes of channel on silica were 0.95 eV off, against 0.57. Six conduction edges by internal photoemission were from 0.4 eV too low to 1.4 eV too high. These figures are from before hydrogen was tethered to the anions in the melt. The channel's gap, which the barrier for electrons subtracts, is unchecked, as are the density, the permittivity and the bonds.", "properties": {}}, "caveats": ["By our own rule, a cell is partly crystallised if its cations' strongest Bragg peak is over half a perfect crystal's. Glassy ones have 0.15 to 0.4 of it, and some lie between.", "The hybrid's gaps of these glasses can miss those of real films by about 2 eV either way. Silica's is 9.9 eV against a measured 8.9 (Afanas'ev and Stesmans, 2000)."], "quench_ps": 14.7, "partly_crystallised": false, "density_g_cm3": 3.286, "optical_permittivity_zz": 3.567, "gap_ev": {"r2scan": 3.88, "hse06": 4.851, "dielectric_dependent_pbe0": 5.856, "dielectric_dependent_pbe0_with_vibrations": 5.553}, "cations": {"Al": {"anions_around": 4.276, "median_bond_angstrom": 1.805}, "Sc": {"anions_around": 5.8, "median_bond_angstrom": 2.11}}, "largest_force_left_ev_angstrom": 0.019, "structure_from_learned_potential": {"lattice_angstrom": [[11.232, 0.0, 0.0], [0.0, 11.232, 0.0], [0.0, 0.0, 11.232]], "sites_fractional": [["O", 0.7578, 0.4398, 0.8552], ["O", 0.3829, 0.5529, 0.0938], ["O", 0.3256, 0.2378, 0.8201], ["O", 0.7526, 0.2164, 0.7505], ["Al", 0.9399, 0.1988, 0.9714], ["O", 0.3127, 0.6817, 0.8606], ["Al", 0.2664, 0.2995, 0.6762], ["O", 0.0101, 0.0306, 0.4046], ["Al", 0.3971, 0.9005, 0.0283], ["N", 0.4388, 0.07, 0.6799], ["O", 0.0534, 0.2885, 0.3571], ["O", 0.5843, 0.8253, 0.7698], ["Sc", 0.0639, 0.405, 0.8723], ["O", 0.8658, 0.8327, 0.5246], ["Al", 0.1824, 0.7996, 0.1747], ["O", 0.2231, 0.4423, 0.7465], ["Al", 0.6077, 0.1148, 0.4006], ["Al", 0.2987, 0.0649, 0.7883], ["Al", 0.3319, 0.4167, 0.1478], ["Al", 0.5192, 0.9675, 0.7828], ["Sc", 0.4599, 0.6756, 0.202], ["Sc", 0.494, 0.3333, 0.4183], ["Sc", 0.1093, 0.1747, 0.4968], ["Al", 0.2521, 0.6874, 0.3969], ["O", 0.7662, 0.0908, 0.3945], ["Al", 0.695, 0.8809, 0.1746], ["Sc", 0.9132, 0.0326, 0.2371], ["O", 0.9887, 0.4555, 0.7136], ["Al", 0.5197, 0.609, 0.5213], ["O", 0.9683, 0.6135, 0.5562], ["O", 0.7262, 0.9829, 0.643], ["Al", 0.6669, 0.7728, 0.8924], ["O", 0.5777, 0.8173, 0.2495], ["O", 0.8493, 0.9961, 0.8888], ["O", 0.8395, 0.8558, 0.2335], ["O", 0.0093, 0.1028, 0.083], ["Sc", 0.8687, 0.0139, 0.5331], ["Al", 0.2436, 0.8029, 0.6059], ["N", 0.1393, 0.8039, 0.4747], ["O", 0.4257, 0.4848, 0.8708], ["O", 0.4027, 0.3099, 0.5917], ["O", 0.2407, 0.6473, 0.6372], ["Sc", 0.1218, 0.5128, 0.595], ["Al", 0.0023, 0.7677, 0.5604], ["N", 0.7382, 0.6011, 0.6523], ["O", 0.5977, 0.7452, 0.5038], ["O", 0.9378, 0.189, 0.5555], ["N", 0.5329, 0.2006, 0.275], ["O", 0.0175, 0.8171, 0.9429], ["O", 0.3978, 0.3004, 0.0585], ["O", 0.0042, 0.5729, 0.908], ["Al", 0.9863, 0.6807, 0.0166], ["Sc", 0.7081, 0.5205, 0.0364], ["O", 0.504, 0.0043, 0.4352], ["O", 0.0178, 0.7669, 0.7195], ["O", 0.6453, 0.3532, 0.0358], ["O", 0.1775, 0.4165, 0.177], ["O", 0.2333, 0.1799, 0.1821], ["N", 0.9919, 0.2364, 0.8212], ["Sc", 0.8865, 0.3089, 0.6796], ["Sc", 0.1818, 0.0402, 0.0731], ["Al", 0.4252, 0.6253, 0.9578], ["Sc", 0.1983, 0.4027, 0.3577], ["N", 0.1657, 0.0378, 0.8894], ["Sc", 0.6169, 0.5161, 0.7631], ["O", 0.7795, 0.1868, 0.9864], ["Al", 0.7635, 0.063, 0.7694], ["O", 0.3971, 0.9536, 0.8807], ["O", 0.1787, 0.3455, 0.5398], ["O", 0.242, 0.8589, 0.0416], ["O", 0.4698, 0.5665, 0.6626], ["O", 0.9929, 0.3382, 0.0291], ["O", 0.6217, 0.5681, 0.1895], ["O", 0.805, 0.5939, 0.3689], ["Sc", 0.4807, 0.831, 0.3993], ["O", 0.6858, 0.8651, 0.0168], ["Al", 0.3313, 0.5677, 0.7489], ["Al", 0.1443, 0.9442, 0.3855], ["Al", 0.5137, 0.2179, 0.6604], ["Sc", 0.6974, 0.2361, 0.1702], ["O", 0.4638, 0.7602, 0.0394], ["O", 0.5965, 0.2178, 0.5228], ["Al", 0.8252, 0.5507, 0.522], ["Sc", 0.0668, 0.2696, 0.175], ["O", 0.7231, 0.0375, 0.1491], ["Al", 0.6984, 0.2929, 0.8884], ["O", 0.5546, 0.3005, 0.8043], ["Al", 0.3991, 0.1732, 0.1729], ["O", 0.5863, 0.4896, 0.4408], ["O", 0.9654, 0.9977, 0.7048], ["O", 0.184, 0.1541, 0.6694], ["Al", 0.7289, 0.0236, 0.9893], ["Sc", 0.1887, 0.8412, 0.8671], ["O", 0.3942, 0.0311, 0.1089], ["Al", 0.9335, 0.8745, 0.8177], ["O", 0.3726, 0.8545, 0.5395], ["N", 0.3074, 0.7681, 0.2675], ["Sc", 0.7099, 0.7941, 0.6288], ["O", 0.1149, 0.9338, 0.2283], ["O", 0.8082, 0.7685, 0.8175], ["Sc", 0.8627, 0.2692, 0.3959], ["O", 0.3698, 0.3933, 0.3016], ["Al", 0.3806, 0.012, 0.5367], ["O", 0.1638, 0.5591, 0.4159], ["O", 0.63, 0.0483, 0.8647], ["O", 0.6077, 0.6256, 0.9189], ["Al", 0.0686, 0.1024, 0.7734], ["O", 0.4067, 0.6452, 0.4196], ["Al", 0.4251, 0.328, 0.9016], ["Al", 0.6834, 0.5062, 0.3179], ["O", 0.0608, 0.6992, 0.1574], ["O", 0.2462, 0.0497, 0.4526], ["O", 0.8817, 0.2085, 0.2256], ["Sc", 0.9047, 0.6135, 0.7556], ["O", 0.2344, 0.9123, 0.7118], ["O", 0.7323, 0.3616, 0.2943], ["O", 0.8481, 0.6358, 0.0877], ["O", 0.8409, 0.3969, 0.5201], ["Sc", 0.8987, 0.6933, 0.2487]]}, "structure_after_r2scan": {"lattice_angstrom": [[11.076, -0.211, -0.014], [-0.211, 11.303, 0.215], [-0.014, 0.215, 11.259]], "sites_fractional": [["O", 0.7602, 0.4509, 0.8615], ["O", 0.3818, 0.5526, 0.0945], ["O", 0.3298, 0.2369, 0.8171], ["O", 0.7503, 0.2219, 0.7493], ["Al", 0.9441, 0.1941, 0.9678], ["O", 0.3137, 0.6807, 0.8579], ["Al", 0.2676, 0.3025, 0.6744], ["O", 0.0116, 0.0337, 0.4028], ["Al", 0.3973, 0.9012, 0.0314], ["N", 0.4413, 0.0701, 0.6793], ["O", 0.0575, 0.2896, 0.3549], ["O", 0.5789, 0.8248, 0.7739], ["Sc", 0.0668, 0.4079, 0.8705], ["O", 0.8601, 0.8359, 0.5295], ["Al", 0.1834, 0.8005, 0.1813], ["O", 0.2227, 0.44, 0.7451], ["Al", 0.6081, 0.1179, 0.4029], ["Al", 0.2998, 0.0662, 0.7848], ["Al", 0.334, 0.4125, 0.1468], ["Al", 0.5166, 0.9649, 0.7838], ["Sc", 0.4569, 0.6722, 0.2066], ["Sc", 0.4917, 0.3311, 0.418], ["Sc", 0.1147, 0.1756, 0.4941], ["Al", 0.2522, 0.6924, 0.4061], ["O", 0.7665, 0.0956, 0.3949], ["Al", 0.6961, 0.8772, 0.1747], ["Sc", 0.9117, 0.0327, 0.2382], ["O", 0.9845, 0.4569, 0.7168], ["Al", 0.5222, 0.6046, 0.5194], ["O", 0.9634, 0.6161, 0.5605], ["O", 0.7242, 0.986, 0.6458], ["Al", 0.6642, 0.7734, 0.8965], ["O", 0.5774, 0.8111, 0.2507], ["O", 0.8504, 0.9983, 0.8848], ["O", 0.8413, 0.8549, 0.2352], ["O", 0.0076, 0.0979, 0.083], ["Sc", 0.8681, 0.015, 0.5347], ["Al", 0.2363, 0.8042, 0.6098], ["N", 0.1349, 0.8056, 0.4754], ["O", 0.4231, 0.4856, 0.8732], ["O", 0.4059, 0.3104, 0.5896], ["O", 0.2367, 0.6479, 0.6361], ["Sc", 0.1165, 0.514, 0.5926], ["Al", 0.996, 0.7695, 0.5623], ["N", 0.7319, 0.5977, 0.651], ["O", 0.5959, 0.7459, 0.5044], ["O", 0.9411, 0.1889, 0.5518], ["N", 0.5338, 0.2014, 0.2754], ["O", 0.016, 0.8158, 0.9422], ["O", 0.3973, 0.3011, 0.058], ["O", 0.0088, 0.5725, 0.9104], ["Al", 0.9891, 0.6767, 0.0166], ["Sc", 0.7048, 0.5193, 0.0401], ["O", 0.5066, 0.0018, 0.4377], ["O", 0.0152, 0.7677, 0.7203], ["O", 0.6465, 0.3477, 0.0347], ["O", 0.1782, 0.4152, 0.1744], ["O", 0.234, 0.1744, 0.1807], ["N", 0.9972, 0.2349, 0.8169], ["Sc", 0.8936, 0.3053, 0.673], ["Sc", 0.181, 0.0374, 0.0711], ["Al", 0.4258, 0.6276, 0.9588], ["Sc", 0.1955, 0.4139, 0.3555], ["N", 0.1655, 0.035, 0.8873], ["Sc", 0.6094, 0.5144, 0.7688], ["O", 0.7818, 0.1867, 0.9829], ["Al", 0.7596, 0.0675, 0.769], ["O", 0.3926, 0.9505, 0.8813], ["O", 0.1781, 0.3505, 0.539], ["O", 0.2397, 0.8594, 0.0448], ["O", 0.4665, 0.5641, 0.661], ["O", 0.0005, 0.3311, 0.0235], ["O", 0.6173, 0.5647, 0.1896], ["O", 0.8053, 0.5956, 0.3687], ["Sc", 0.4786, 0.8312, 0.3977], ["O", 0.6908, 0.8631, 0.0182], ["Al", 0.3298, 0.5697, 0.7486], ["Al", 0.1437, 0.9474, 0.3864], ["Al", 0.5172, 0.2205, 0.6604], ["Sc", 0.7003, 0.2345, 0.17], ["O", 0.4619, 0.7621, 0.0406], ["O", 0.5989, 0.2193, 0.5214], ["Al", 0.8204, 0.5496, 0.5229], ["Sc", 0.071, 0.2654, 0.1738], ["O", 0.7236, 0.0345, 0.1483], ["Al", 0.7037, 0.2984, 0.8888], ["O", 0.5574, 0.3098, 0.8035], ["Al", 0.4004, 0.1706, 0.172], ["O", 0.5883, 0.4875, 0.4407], ["O", 0.9689, 0.9961, 0.7009], ["O", 0.187, 0.1553, 0.6669], ["Al", 0.7312, 0.0229, 0.9888], ["Sc", 0.1909, 0.843, 0.8686], ["O", 0.3978, 0.0328, 0.1054], ["Al", 0.9324, 0.874, 0.8159], ["O", 0.3693, 0.85, 0.5391], ["N", 0.3116, 0.7734, 0.2733], ["Sc", 0.7049, 0.7931, 0.6324], ["O", 0.1152, 0.9309, 0.2312], ["O", 0.8033, 0.7665, 0.8167], ["Sc", 0.8669, 0.2723, 0.3922], ["O", 0.3685, 0.392, 0.3019], ["Al", 0.3825, 0.0074, 0.5387], ["O", 0.1554, 0.5651, 0.4148], ["O", 0.6278, 0.0465, 0.8664], ["O", 0.6029, 0.6255, 0.9234], ["Al", 0.0687, 0.1018, 0.7714], ["O", 0.4057, 0.6386, 0.4192], ["Al", 0.4252, 0.3291, 0.9013], ["Al", 0.6851, 0.504, 0.3159], ["O", 0.0628, 0.6966, 0.1579], ["O", 0.2494, 0.0513, 0.4539], ["O", 0.885, 0.2092, 0.224], ["Sc", 0.8983, 0.6088, 0.7594], ["O", 0.2355, 0.9151, 0.7096], ["O", 0.7399, 0.366, 0.2867], ["O", 0.8475, 0.6338, 0.0884], ["O", 0.8472, 0.3985, 0.5163], ["Sc", 0.9005, 0.6946, 0.247]]}, "run_times": ["r²SCAN and HSE06 on the channel in our DFT code, 2 runs (3 to 12 atoms): 22 to 28 s each on 16 vCPUs (AMD EPYC, Intel Xeon).", "melt and quench of the film with PET-MAD, 16 runs (145 atoms): 1,000 to 2,717 s each on 4 vCPUs (AMD EPYC, Intel Xeon).", "relaxation of the sheet on the film with PET-MAD and D3, 16 runs (181 atoms): 473 to 828 s each on 4 vCPUs (AMD EPYC).", "r²SCAN+rVV10 relaxation of the stack in our DFT code, 16 runs (181 atoms): 80 to 136 s each on 16 vCPUs (AMD EPYC, Intel Xeon).", "melt, quench and vibrations of the glass with PET-MAD, on its energy's gradient, 6 runs (119 atoms): 4,737 to 4,885 s each on 4 vCPUs (AMD EPYC).", "r²SCAN relaxation of the glass in our DFT code, 6 runs (119 atoms): 87 to 179 s each on 16 vCPUs (AMD EPYC, Intel Xeon).", "levels of the glass in our DFT code, once with HSE06 and twice with dielectric-dependent PBE0, 6 runs (119 atoms): 239 to 469 s each on 16 vCPUs (AMD EPYC)."]}